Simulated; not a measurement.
{"formula": "LaZrAs2", "space_group": "R-3m", "property": "orbital make-up of the electronic states", "method": {"name": "r²SCAN, with Löwdin's projections of the states", "program": "our DFT code", "known_error": "In our tests on 61 crystals, our DFT code and VASP agreed within 0.05 eV on a centre and 1 point on a share nine times in ten, but another choice of orbitals often changes a share by 10 to 60% of itself, and typically moves a centre by 0.1 eV, or by 0.3 for an early metal's d and 0.7 for a metal's p."}, "notes": ["Our DFT code projects the states on free atoms' orbitals, made orthogonal by Löwdin's method, and our own script averages over energy, so counts and shares are approximate.", "A shell's centre is the mean energy of the middle 80% of its filled states, over all its element's atoms, and its marks are the means around their 10% and 90% points. Its count includes its share of the bonds, so a formally empty shell has one too.", "Energies are from the Fermi level, and states are counted down to −12 eV, or −17 for La 5d, Zr 4d, As 4s and As 4p. A shell may have gaps between its marks, so its centre is a mean and needn't be a level. Weight in a distant band can pull a mark far out, and the centre too.", "Densities of states are of both spins, and are converged to about 5%, except beside narrow peaks and in dips. Those at the Fermi level are averaged over about 0.1 eV, so beside a steep edge they take in its tail.", "The rest of the states lies in shells that aren't named, such as most elements' outer s, or in no orbital, as between the atoms. Most metals' empty p shells aren't projected on, so their neighbours' counts and shares take in part of that weight.", "The d shell of La is wide enough to take in part of the neighbours' states, so its weight in the filled states and at the Fermi level can be too high.", "The f shell of La is empty in the free atom, so its count is mixed in from other states, and its weight in the filled states and at the Fermi level depends much on the projection."], "values": {"filled_shells": {"La 5d": {"electrons_per_atom": 2.1, "centre_eV": null, "lower_mark_eV": null, "upper_mark_eV": -0.8}, "La 4f": {"electrons_per_atom": 0.2, "centre_eV": -1.96, "lower_mark_eV": -5.3, "upper_mark_eV": -0.2}, "Zr 4d": {"electrons_per_atom": 2.8, "centre_eV": -2.95, "lower_mark_eV": null, "upper_mark_eV": -0.6}, "As 4s": {"electrons_per_atom": 1.5, "centre_eV": -11.04, "lower_mark_eV": -11.5, "upper_mark_eV": -10.2}, "As 4p": {"electrons_per_atom": 3.8, "centre_eV": -3.11, "lower_mark_eV": -4.5, "upper_mark_eV": -1.8}}, "states_at_the_fermi_level_per_eV_per_atom": 0.44, "mean_states_per_eV_per_atom_in_ranges_from_the_fermi_level": {"−1.5 to 0 eV": 0.2, "−0.3 to 0 eV": 0.37, "0 to 0.3 eV": 0.47, "0 to 1.5 eV": 0.62}, "shares_at_the_fermi_level_percent": {"Zr 4d": 53, "La 5d": 22, "As 4p": 13, "La 4f": 7, "As 4s": 1, "the rest": 4}, "states_at_the_fermi_level_per_eV_per_atom_of_its_element": {"La 5d": 0.39, "La 4f": 0.13, "Zr 4d": 0.93, "As 4s": 0.005, "As 4p": 0.11}}, "structure": {"cell": {"a": 4.066, "c": 20.396}, "sites": [["La", "3a", 0, 0, 0], ["Zr", "3b", 0, 0, 0.5], ["As", "6c", 0, 0, 0.2401]], "relaxed_in": "r²SCAN", "starting_structure": "a calculated one from the Alexandria database"}, "ground_state": {"method": "r²SCAN", "program": "our DFT code", "energy_above_hull_meV_per_atom": 31, "magnetic_order": "none"}, "notes_on_the_results": {"notes": ["Part of La 5d lies far down, among the s bands, which pull its lower mark down to −9.2 eV, and can pull its centre too, which comes out at −3.21 eV, so neither is given as a value.", "Part of Zr 4d lies far down, among the s bands, which pull its lower mark down to −7.4 eV, so that isn't given as a value.", "Within 1.5 eV of the Fermi level the density of states, per eV and atom and averaged over about 0.1 eV, is highest (1.37) at the upper end of that range. Within 1.5 eV of the Fermi level it is lowest (0.12) at −1.15 eV."]}, "run_times": {"this_property": ["Our DFT code, r²SCAN single point with density of states (4 atoms, 10×10×10 k-mesh, 19×19×19 k-mesh for the density of states): 17 s on 16 vCPUs (AMD EPYC)."]}}